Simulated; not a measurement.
{"material": "MoTe₂ on antimonene", "family": "stacked monolayers of unlike semiconductors", "design": {"first": "antimonene", "second": "MoTe2"}, "what": "The band offsets of one monolayer on another. The barrier for an electron is the second sheet's conduction edge less the first's, and for a hole the first's valence edge less the second's. Where a sheet's two faces are of different elements, the one named last faces the other sheet. A polar sheet's free structure may be given either way up. No sheet's stability was tested. Structures are Cartesian, in Å.", "method": "Each free sheet is relaxed in r²SCAN+rVV10 within its structure type, after a rough relaxation in PBEsol. Its band edges against the vacuum are HSE06's, with r²SCAN's shift by spin–orbit coupling. A slightly strained common cell, relaxed in r²SCAN+rVV10, adds the dipole that joining makes. It stands for a twisted or incommensurate stack, on which the spacing and binding depend. The sheets' mixing of states and screening of each other are left out, as are excitons, and an alloy is one ordered cell. All is in VASP, without spin polarisation.", "check_against_measurements": {"summary": "No barrier for electrons was scored against a measurement in this family. Five between dichalcogenides of Mo, W or Pt were missed by 0.07 eV on average (Baranowski 2017, Li 2021, Catanzaro 2023, Zhao 2024, Zhang 2025). The one that was found for another sheet, from MoS₂ into BN, is converted from two measurements for holes that disagree (Xing 2020, Huberich 2026), and the calculation is 1.3 eV under their mean. The barrier for holes failed its check, mostly through doubtful measurements that it missed by up to 2.8 eV, as from WSe₂ into SnS₂ (Zribi 2019). It was 0.4 to 0.5 eV too small into BN from three dichalcogenides (Ulstrup 2019, Sushko 2020, Magorrian 2022), and 0.4 too large from MoSe₂ into PbI₂ (Xiao 2020). From WS₂ into GaS it is 0.97 eV, against 0.58 for stoichiometric GaS and 0.92 for a sulphur-poor film (Lu 2021). The least change below is a guess from those misses. No binding energy was checked.", "properties": {"barrier for electrons": {"bar": "unchecked", "least_change_taken_as_resolved": "0.6 eV"}}, "failed": {"barrier for holes": "an error in a change of 1.12 eV, against a bar of 0.35 and 1.07 for predicting no change, mostly through three doubtful measurements among nine"}}, "caution": "Some of these results are doubtful; see the notes after them.", "first": {"name": "antimonene", "formula": "Sb", "structure_type": "a buckled honeycomb", "edges_against_the_facing_vacuum_eV": {"r2SCAN": {"valence": -5.048, "conduction": -3.543}, "HSE06": {"valence": -5.178, "conduction": -3.441}, "HSE06_with_spin_orbit_shift": {"valence": -4.907, "conduction": -3.442}}, "edges_in_this_cell's_zone": ["Γ", "0.59 Å⁻¹ from Γ"], "gap_eV": 1.466, "least_direct_gap_eV": 1.919, "vacuum_rise_from_far_to_facing_side_eV": -0.0, "before_relaxing": {"symbols": ["Sb", "Sb"], "cell": [[4.292, 0.0, 0.0], [-2.146, 3.716981, 0.0], [0.0, 0.0, 15.506512]], "positions": [[0.0, 0.0, 7.0], [0.0, 2.477987, 8.506512]]}, "relaxed": {"symbols": ["Sb", "Sb"], "cell": [[4.071427, 0.0, 0.0], [-2.035714, 3.525959, 0.0], [0.0, 0.0, 15.631252]], "positions": [[0.0, 0.0, 7.0], [0.0, 2.35064, 8.631252]]}}, "second": {"name": "MoTe2", "formula": "MoTe2", "structure_type": "trigonal prisms, like MoS₂", "edges_against_the_facing_vacuum_eV": {"r2SCAN": {"valence": -5.036, "conduction": -3.867}, "HSE06": {"valence": -5.216, "conduction": -3.713}, "HSE06_with_spin_orbit_shift": {"valence": -5.084, "conduction": -3.716}}, "edges_in_this_cell's_zone": ["K", "K"], "gap_eV": 1.367, "least_direct_gap_eV": 1.367, "vacuum_rise_from_far_to_facing_side_eV": 0.0, "before_relaxing": {"symbols": ["Te", "Mo", "Te"], "cell": [[3.5894, 0.0, 0.0], [-1.7947, 3.108512, 0.0], [0.0, 0.0, 17.58497]], "positions": [[0.0, 2.072341, 7.0], [0.0, 0.0, 8.792485], [0.0, 2.072341, 10.58497]]}, "relaxed": {"symbols": ["Te", "Mo", "Te"], "cell": [[3.542262, 0.0, 0.0], [-1.771131, 3.067689, 0.0], [0.0, 0.0, 17.591053]], "positions": [[-0.0, 2.045126, 7.0], [-0.0, 0.0, 8.795526], [-0.0, 2.045126, 10.591053]]}}, "alignment": "type II, with electrons in MoTe₂ and holes in antimonene, 1.12 eV apart", "barriers_from_first_into_second_eV": {"electron": -0.349, "hole": 0.25}, "stack": {"principal_strains": [[0.0023, 0.0023], [-0.0023, -0.0023]], "spacing_A": 3.85, "rigid_binding_meV_per_A2": 13.75, "rise_of_second_sheet_by_the_dipole_eV": -0.074, "before_relaxing": {"symbols": ["Sb", "Sb", "Sb", "Sb", "Sb", "Sb", "Te", "Mo", "Te", "Te", "Mo", "Te", "Te", "Mo", "Te", "Te", "Mo", "Te"], "cell": [[7.06824, 0.0, 0.0], [-3.53412, 6.121275, 0.0], [0.0, 0.0, 23.236305]], "positions": [[0.0, 4.08085, 7.0], [2.356081, 4.08085, 8.631252], [0.0, 0.0, 7.0], [2.356081, -0.0, 8.631252], [3.53412, 2.040425, 7.0], [-1.178039, 2.040425, 8.631252], [0.31, 2.210425, 16.236305], [-1.45706, 3.230638, 14.440779], [0.31, 2.210425, 12.645252], [3.84412, 2.210425, 16.236305], [2.07706, 3.230638, 14.440779], [3.84412, 2.210425, 12.645252], [-1.45706, 5.271063, 16.236305], [0.31, 0.17, 14.440779], [-1.45706, 5.271063, 12.645252], [2.07706, 5.271063, 16.236305], [3.84412, 0.17, 14.440779], [2.07706, 5.271063, 12.645252]]}, "relaxed": {"symbols": ["Sb", "Sb", "Sb", "Sb", "Sb", "Sb", "Te", "Mo", "Te", "Te", "Mo", "Te", "Te", "Mo", "Te", "Te", "Mo", "Te"], "cell": [[7.06824, 0.0, 0.0], [-3.53412, 6.121275, 0.0], [0.0, 0.0, 23.106268]], "positions": [[-0.000456, 4.078254, 7.035921], [2.361478, 4.059239, 8.658032], [-0.005225, -0.000626, 7.043118], [2.368286, 0.020151, 8.647595], [3.540597, 2.044811, 7.0], [-1.19495, 2.042475, 8.662635], [0.314524, 2.212031, 16.106154], [-1.456865, 3.219325, 14.307219], [0.320225, 2.21138, 12.503987], [3.841772, 2.210602, 16.106268], [2.080433, 3.236063, 14.304794], [3.840146, 2.209217, 12.495903], [-1.45806, 5.26589, 16.104977], [0.311039, 0.172668, 14.309376], [-1.461205, 5.257157, 12.516869], [2.075519, 5.274587, 16.105198], [3.839167, 0.172743, 14.307587], [2.074177, 5.283812, 12.509323]]}}, "notes_on_the_results": {"warnings": ["One barrier is too near zero for this method to settle the type of alignment."]}, "run_times": ["r²SCAN+rVV10 relaxation of a free sheet in VASP, on 8×8 k-points (2 atoms): 122 s on 16 vCPUs (AMD EPYC).", "r²SCAN and HSE06 bands of a free sheet in VASP, on 12×12 k-points (2 atoms): 105 s on 16 vCPUs (AMD EPYC).", "r²SCAN bands of a free sheet with spin–orbit coupling in VASP, on 24×24 k-points (2 atoms): 168 s on 16 vCPUs (AMD EPYC).", "r²SCAN+rVV10 relaxation of a free sheet in VASP, on 9×9 k-points (3 atoms): 271 s on 16 vCPUs (Intel Xeon).", "r²SCAN and HSE06 bands of a free sheet in VASP, on 18×18 k-points (3 atoms): 262 s on 16 vCPUs (Intel Xeon).", "r²SCAN bands of a free sheet with spin–orbit coupling in VASP, on 36×36 k-points (3 atoms): 440 s on 16 vCPUs (Intel Xeon).", "r²SCAN+rVV10 search for the stack's spacing in VASP, on 3×3 k-points (18 atoms): 870 s on 16 vCPUs (Intel Xeon).", "r²SCAN+rVV10 relaxation of the stack in VASP, on 3×3 k-points (18 atoms): 541 s on 16 vCPUs (Intel Xeon).", "r²SCAN+rVV10 energy and dipole of the stack in VASP, on 3×3 k-points (18 atoms): 194 s on 16 vCPUs (Intel Xeon).", "r²SCAN+rVV10 energy and dipole of the stack's lower sheet in VASP, on 3×3 k-points (6 atoms): 97 s on 16 vCPUs (AMD EPYC).", "r²SCAN+rVV10 energy and dipole of the stack's upper sheet in VASP, on 3×3 k-points (12 atoms): 141 s on 16 vCPUs (AMD EPYC)."]}